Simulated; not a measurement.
{"formula": "BaMg2As2", "space_group": "P-3m1", "property": "band gap", "method": {"name": "HSE06, without phonons or spin–orbit coupling, but for the values that name the coupling", "program": "dft", "known_error": "In our tests on 150 semiconductors to which it gave 1 to 4 eV, HSE06 missed the measured gap by 0.3 eV on average, and was up to about 1 eV too narrow in ionic ones."}, "notes": ["In our tests on 16 gaps under 4 eV, HSE06 with the coupling was 0.2 eV narrower than measured on average, and it can be 1 eV narrower in an ionic crystal."], "values": {"band_gap_eV": 1.67, "gap_type": "indirect", "valence_top_at": "Γ", "conduction_bottom_at": "M", "least_direct_gap_eV": 2.21, "least_direct_gap_at": "Γ", "band_gap_with_spin_orbit_eV": 1.58}, "structure": {"cell": {"a": 4.47, "c": 7.723}, "sites": [["Ba", "1a", 0, 0, 0], ["Mg", "2d", "1/3", "2/3", 0.3772], ["As", "2d", "1/3", "2/3", 0.7265]], "relaxed_in": "r²SCAN+rVV10", "starting_structure": "a calculated one from the Materials Project"}, "ground_state": {"method": "r²SCAN+rVV10", "program": "dft", "energy_above_hull_meV_per_atom": 0, "band_gap_eV": 1.4, "magnetic_order": "none"}, "notes_on_the_results": {"notes": ["The gap with spin–orbit coupling is HSE06's, less the 0.09 eV that the coupling takes from the gap in r²SCAN on this structure."]}, "run_times": {"this_property": ["HSE06 single point with band energies (5 atoms, 144 k-points, bands at 1 k-point): 26 s on 16 vCPUs (AMD EPYC).", "r²SCAN single point, 2 runs (5 atoms): 2 s (75 k-points) and 4 s (375 k-points) on 4 vCPUs (AMD EPYC).", "r²SCAN single point with band energies, 3 runs (5 atoms, 75 k-points): from 3 s (bands at 40 k-points) to 4 s (bands at 12 k-points) on 4 vCPUs, summing to 11 s.", "r²SCAN+SOC single point with band energies (5 atoms, 75 k-points, with a search for the band edges): 45 s on 16 vCPUs (Intel Xeon).", "Together these used 20 vCPU-minutes.", "Of these, the runs added for a study of the band edges with spin–orbit coupling used 13 vCPU-minutes."]}}